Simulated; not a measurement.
{"formula": "MgHgZn2Se4", "space_group": "I-42m", "property": "dielectric response", "method": {"name": "r²SCAN perturbation theory for the field, and r²SCAN+rVV10 finite displacements for the vibrations, at 0 K", "program": "dft", "known_error": "In our tests against measurements, in r²SCAN, electronic permittivities of main-group and closed-shell compounds were typically 4% too high (65 crystals), and static ones under 20 were 4% off (85, mostly measured at room temperature)."}, "notes": ["In our tests on crystals that have gaps under 1.5 eV and no Pb or Bi, the electronic permittivity was up to 40% off.", "The indices and the reflectance, at normal incidence, hold well below the gap and above the vibrations, and the polarisability is by Clausius and Mossotti's relation. A single permittivity is a mean over directions, and the single index and the reflectance follow from the mean electronic permittivity. The principal indices are listed lowest first, and the birefringence is their spread.", "Tensors have x along a and y in the plane of a and b, and a Born tensor is that of the atom at its site's listed position, with a row for each direction of the field.", "The listed frequencies are harmonic, at Γ and transverse, with each degenerate set given once. Stability away from Γ wasn't calculated.", "The static permittivity is for a cell that keeps its shape, so it leaves out any part from a piezoelectric strain.", "The values leave out spin–orbit coupling.", "The remaining notes are on the crystal's structure and ground state.", "The gap in r²SCAN+rVV10 is typically 20 to 30% too narrow, by our tests.", "With spin–orbit coupling a gap in r²SCAN+rVV10 is usually too narrow, so it needn't be nearer the real one than the gap without."], "caution": "Some of these results are doubtful; see the notes after them.", "values": {"static_permittivity": 10.7, "electronic_permittivity": 6.5, "ionic_permittivity": 4.23, "refractive_index": 2.55, "principal_refractive_indices": [2.545, 2.545, 2.557], "birefringence": 0.012, "reflectance_below_the_gap": 0.19, "electronic_polarisability_Å3_per_formula_unit": 30.6, "static_permittivity_tensor": [[10.7, 0, 0], [0, 10.7, 0], [0, 0, 10.8]], "electronic_permittivity_tensor": [[6.48, 0, 0], [0, 6.48, 0], [0, 0, 6.54]], "born_charges_e": [{"site": "Mg", "mean": 1.94, "tensor": [[1.92, 0, 0], [0, 1.92, 0], [0, 0, 1.97]]}, {"site": "Hg", "mean": 2.55, "tensor": [[2.42, 0, 0], [0, 2.42, 0], [0, 0, 2.8]]}, {"site": "Zn", "mean": 2.09, "tensor": [[2.16, -0.38, 0], [0.38, 2.16, 0], [0, 0, 1.95]]}, {"site": "Se", "mean": -2.16, "tensor": [[-2.16, 0.1, 0.06], [0.1, -2.16, 0.06], [-0.03, -0.03, -2.17]]}], "infrared_active_frequencies_cm-1": [41, 53, 88, 151, 174, 193, 196, 203, 282, 314], "permittivity_that_each_adds": [0.52, 0.5, 0.19, 0.65, 0.16, 0.26, 0.58, 0.75, 0.45, 0.18], "other_optical_frequencies_cm-1": [75, 168, 177, 187, 206], "highest_polar_longitudinal_frequency_cm-1": 329}, "structure": {"cell": {"a": 5.789, "c": 11.845}, "sites": [["Mg", "2a", 0, 0, 0], ["Hg", "2b", 0, 0, 0.5], ["Zn", "4d", 0, 0.5, 0.25], ["Se", "8i", 0.2421, 0.2421, 0.1352]], "relaxed_in": "r²SCAN+rVV10", "starting_structure": "a calculated one from the Alexandria database"}, "ground_state": {"method": "r²SCAN+rVV10", "program": "dft", "energy_above_hull_meV_per_atom": 29, "magnetic_order": "none"}, "notes_on_the_results": {"notes": ["The least direct gap is only 1.45 eV in r²SCAN, whose gaps are usually too narrow, so the electronic permittivity and the figures that follow from it may be too large. In our tests r²SCAN's ε∞ was 7% above measurement in GaAs, but 29% in Cu₂O, whose band edge has d states.", "Of the 4.23 that the ions add to the mean permittivity, 0.75 comes from the vibration at 203 cm⁻¹ (kinetic energy 55% Se and 44% Zn), 0.65 from that at 151 cm⁻¹ (54% Se, 27% Zn and 19% Hg) and 0.58 from that at 196 cm⁻¹ (73% Zn and 27% Se). The lowest vibration that adds 0.1 or more is at 41 cm⁻¹ (49% Hg, 26% Se and 26% Zn), and adds 0.52. The polar vibrations' mean frequency, weighted by what each adds and taken over inverse squares, is 84 cm⁻¹.", "The lowest optical vibration's kinetic energy is 49% Hg, 26% Se and 26% Zn, and the highest one's 82% Mg and 18% Se."]}, "run_times": {"this_property": ["r²SCAN+rVV10 finite-difference Γ-point phonons with their ground state (8 atoms, 147 k-points): 79 s on 16 vCPUs (AMD EPYC).", "r²SCAN DFPT permittivity and Born charges with their ground state (8 atoms, 147 k-points, further k-points of its own for the field's response): 34 s on 16 vCPUs (AMD EPYC).", "Together these used 30 vCPU-minutes."]}}